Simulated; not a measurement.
{"formula": "NaNpO2(CO3)", "space_group": "Pmn2_1", "property": "surface energy and band edges", "of": {"face": "(1 1 1)", "terminations": ["Na (out of NaO), with half a plane of O at 0.10 Å and O at 0.34 Å beneath it as cut", "half a plane of O, with O (out of NaO) at 0.23 Å and Np at 0.81 Å beneath it as cut"]}, "method": {"name": "r²SCAN on a slab", "program": "dft"}, "notes": ["The cut isn't flat, but goes round some atoms.", "The cut breaks 8.2 Na–O (2.35 to 2.84 Å) and 8.2 Np–O (2.49 to 2.60 Å) bonds per nm², for the two new faces together.", "The slab's two sides differ, so its energy and stress are their means, and any pair of numbers is in the order of the terminations.", "The slab is bare and stoichiometric. A learned potential (PET-OMat) chose its cut.", "The values leave out spin–orbit coupling.", "The remaining notes are on the crystal's structure and ground state.", "A partly filled 5f shell has several states in r²SCAN, and a calculation can end in one that is up to 0.1 eV per atom above the lowest, with another gap and another ranking of the magnetic orders.", "The ground state's moments on neptunium are the spins alone, without the orbital moments that spin–orbit coupling brings. The real moments on neptunium, and their order, may be quite different, or they may vanish.", "r²SCAN puts the filled 5f levels of neptunium too high and the empty ones too low, so the real gap may be much wider than r²SCAN's, as it was by 1.5 to 2 eV in our tests of three dioxides.", "r²SCAN can choose the wrong magnetic order, or give one to a crystal that really has none."], "caution": "Some of these results are doubtful; see the notes after them.", "values": {"mean_surface_energy_J_per_m2": null, "ionisation_energy_eV": null, "electron_affinity_eV": null}, "structure": {"cell": {"a": 4.89, "b": 4.385, "c": 10.602}, "sites": [["Na", "2a", 0, 0.2786, 0], ["Np", "2a", 0, 0.7662, 0.2551], ["C", "2a", 0, 0.85, 0.7518], ["O", "2a", 0, 0.1387, 0.7801], ["O", "2a", 0, 0.742, 0.4267], ["O", "2a", 0, 0.7802, 0.0819], ["O", "4b", 0.2322, 0.723, 0.7382]], "relaxed_in": "r²SCAN", "starting_structure": "a calculated one from the Materials Project", "slab": {"atoms": 96, "thickness_A": 18.7, "surface_cell": {"a": 6.57, "b": 11.47, "gamma": 75.2}}}, "ground_state": {"method": "r²SCAN", "program": "dft", "energy_above_hull_meV_per_atom": 0, "magnetic_order": "ferromagnetic", "kind_of_order_is_decided_in_this_method": false}, "notes_on_the_results": {"notes": ["As cut, the slab has an electric field inside, from a polar cut or from charge that passes between its sides, and it wasn't relaxed. Another termination of this face needn't have one. Such a field tilts a slab's levels, and makes its energy depend on its thickness. So its figures are unreliable, and none is given as a value.", "The remaining notes are on the crystal's structure and ground state.", "The magnetic order is undecided, since the lowest states are too close to rank with confidence."], "on_the_method": {"known_error": "None applies, since it gives no value."}}, "run_times": {"this_property": ["The learned potential PET-OMat, first guess at the structure, which DFT may not use (16 atoms): 8 s on 4 vCPUs (AMD EPYC).", "The learned potential PET-OMat, screening and relaxations of candidate slabs, 5 runs (at most 96 atoms): from 91 s (1 face) to 7.7 min (13 faces) on 16 vCPUs (AMD EPYC), summing to 15 min.", "r²SCAN single point, 12 runs (spin-polarised): from 33 s (32 atoms, 48 k-points) to 36 min (96 atoms, 8 k-points, cell with vacuum) on 16 vCPUs, summing to 2.0 h.", "r²SCAN single point, 3 runs (16 atoms, spin-polarised): from 77 s (64 k-points) to 2.1 min (72 k-points) on 4 vCPUs (Intel Xeon), summing to 5.3 min.", "r²SCAN single point, 5 runs (spin-polarised, cell with vacuum): from 13 min (64 atoms, 8 k-points) to 2.7 h (96 atoms, 45 k-points) on 32 vCPUs, summing to 6.6 h.", "r²SCAN relaxation in a fixed cell, 6 runs (spin-polarised, cell with vacuum): from 6.2 min (48 atoms, 8 k-points, 8 steps) to 3.0 h (64 atoms, 6 k-points, 46 steps) on 16 vCPUs, summing to 6.1 h.", "r²SCAN single point with band energies, 2 runs (spin-polarised, cell with vacuum): 18 min (80 atoms, 18 k-points, bands at 18 k-points) and 31 min (96 atoms, 8 k-points, bands at 14 k-points) on 16 vCPUs.", "r²SCAN single point with band energies (16 atoms, 36 k-points, bands at 1 k-point, spin-polarised): 56 s on 4 vCPUs (Intel Xeon).", "r²SCAN single point with band energies (96 atoms, 8 k-points, bands at 14 k-points, spin-polarised, cell with vacuum): 22 min on 32 vCPUs (AMD EPYC).", "HSE06 single point with band energies, 2 runs (16 atoms, 36 k-points, bands at 1 k-point, spin-polarised): 2.6 to 3.7 min each on 16 vCPUs (Intel Xeon).", "PBEsol+U single point, 2 runs (16 atoms, 18 k-points, spin-polarised): 14 to 37 s each on 4 vCPUs (AMD EPYC).", "PBEsol+U search for the lowest filling of the orbitals (16 atoms, 18 k-points, spin-polarised, light settings): 80 s on 4 vCPUs (AMD EPYC).", "HSE06 single point (48 atoms, 8 k-points, spin-polarised, cell with vacuum): 91 min on 16 vCPUs (Intel Xeon).", "HSE06 single point, with its SCF unconverged (64 atoms, 4 k-points, spin-polarised, cell with vacuum): 26 min on 16 vCPUs (Intel Xeon).", "HSE06 single point, unfinished, 2 runs (64 atoms, 4 k-points, spin-polarised, cell with vacuum): 5.0 h each on 16 vCPUs (Intel Xeon).", "r²SCAN single point, with its SCF unconverged, 2 runs (96 atoms, 8 k-points, spin-polarised, cell with vacuum): 26 to 27 min each on 16 vCPUs (Intel Xeon).", "r²SCAN single point, with its SCF unconverged, 3 runs (96 atoms, 45 k-points, spin-polarised, cell with vacuum): 55 min to 2.1 h each on 32 vCPUs (AMD EPYC), summing to 4.1 h.", "r²SCAN single point, out of memory, 2 runs (96 atoms, 45 k-points, spin-polarised, cell with vacuum): 1 to 2 s each on 32 vCPUs (AMD EPYC).", "Together these used 708 vCPU-hours.", "These runs were for 7 cuts of its faces together."]}}